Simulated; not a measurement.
{"property": "hyperfine couplings of a paramagnetic defect, as ESR and ENDOR would see them", "host": "wurtzite AlN", "formula": "AlN", "defect": "Ge on a site of Al next to O on a site of N", "symbol": "Ge_Al–O_N", "charge": -1, "spin_S": "1/2", "method": "Every coupling is calculated by DFT, and not measured, in the plane-wave PAW program VASP 6.6.1 (a patched build), with the tensors as in Szász, Hornos, Marsman and Gali (Phys. Rev. B 88, 075202). Each is under its method's name: the screened hybrid HSE06; DD-PBE0, an unscreened hybrid with a share of 1/ε∞ = 0.236 of exact exchange (with ε∞ from r²SCAN in our DFT code); the meta-GGA r²SCAN; or the GGA PBEsol. With less exact exchange a trapped carrier tends to spread further. The cell has 160 sites, on r²SCAN's lattice from our DFT code, with the Γ point alone, a cutoff of 400 eV and the PAW files Al_GW, Ge_d_GW, N and O. The starting structure and the spin came from an earlier search over sites, shapes and spins, in r²SCAN and HSE06 in our DFT code. HSE06 relaxed it at that spin, aiming at forces under 0.05 eV/Å. Each method was then made self-consistent at that one structure and spin, from HSE06's orbitals. To show the one k-point's error, which is probably smaller in the hybrids, PBEsol was also run on a 2×2×2 Monkhorst–Pack mesh. The contact term includes VASP's perturbative term for the core's polarisation at N and O, which VASP finds with a GGA's potential in every method. It leaves out the frozen core's polarisation at Al and Ge. The calculation is scalar-relativistic, with no spin–orbit coupling, and so has no g shift and no orbital term. It has no vibrations either. Nuclear spins, moments and abundances are from EasySpin's table, after Stone (IAEA INDC(NDS)-0658 and 0650).", "lab_check": "For nuclei other than transition-metal guests' own, the method passed its check against 73 measured couplings of 45 centres: HSE06's median error in a coupling's size was 7%, with 65 within 30%. DD-PBE0's was 7%, r²SCAN's 10% and PBEsol's 19%. HSE06's median error in 16 measured quadrupole couplings' sizes was 8%, and 58 of 71 centres had the point group of their source's model. Signs weren't checked, and many of the measured values were read from abstracts or from others' tables. Another 8 measured centres have no finished calculation.", "known_error": "In tests in HSE06 on a few centres, the largest coupling of the atom with the most spin changed by up to 7% in a cell twice as large (5 centres, in SiC, AlN, Si₃N₄ and HfO₂), by up to 3% with a higher cutoff and finer grids (9 centres), and by under 1% when relaxed further (10). In the first two of those tests, weaker couplings changed by up to 11% and 6%. All of those were at the Γ point. For five more centres in smaller cells of InGaZnO₄, In₂O₃ and ZnO, three of them at a mean-value point, the higher cutoff and finer grids changed none by over 4%. In narrower gaps the spin reaches further, and the errors are larger: for Se⁺ in Si, in PBEsol, 512 sites on a mesh changed the nearest Si's coupling by about 20%, and a weaker one by over a factor of two. Each PAW file was tested on a few small radicals or free ions, against all-electron X2C in PySCF in the same functional, with the coupling's operator by our own code. Each isotope below has VASP's error in a for the worst test with s-like spin, and for the worst with pure p or d spin, whose a comes from polarisation alone, where there was such a test. Those errors are percentages of the all-electron HSE06 value, and a positive one lies on the side away from zero. With p or d spin, much of r²SCAN's and PBEsol's difference from HSE06 in a is this error in the core's treatment, so b and the atoms' spins compare the functionals more fairly. The field gradients weren't tested in that way. Quadrupole couplings of B, Zn, Ga, Ge and In may be somewhat off. Searching 61 defects again, with three times the random moves, found a lower state at 7 of their 183 stable charges (4%).", "definitions": "Couplings are for H = S·A·I, with the state's whole spin S, and include the sign of the isotope's magnetic moment. The isotropic part a is the contact term. The axial part b is half of the dipolar principal value of largest size, so an axial tensor has a + 2b along its axis and a − b across it. At g = 2, 28.0 MHz splits a line by 1 mT. Vzz is the electric field gradient's principal value of largest size, and η is |Vxx − Vyy|/|Vzz|. In the methods other than HSE06, b and Vzz are from the principal values whose axes lie nearest to HSE06's. An atom's spin is the net spin, in electrons, of all the space that is nearer to it than to any other atom, so a vacancy's is shared among its neighbours. The parts by angular momentum are those within its PAW sphere, which misses much of a diffuse orbital and can take in some of a neighbour's. Places are in Å from the defect's middle. They and the axes are in the Cartesian frame of the primitive cell below. A small v is a vacancy.", "notes": ["In the search this charge was never the lowest, at any Fermi level in the gap, so it would be seen only out of equilibrium, as after light or irradiation.", "The quadrupole coupling of Al may be somewhat too small, through its PAW file."], "structure_in_HSE06": {"in_words": "One Ge lies 0.34 Å from a 4-fold site of Al, with 3 N at 1.98 to 2.33 Å. One O lies 0.89 Å from a 4-fold site of N, with 3 Al at 1.77 to 1.84 Å. Those two atoms are 2.59 Å apart.", "atoms_as_element_x_y_z_spin": ["Ge -1.03 0.52 0.59 0.34", "O 1.03 -0.52 -0.59 0.02", "Al 0.44 -0.18 -2.23 0.00", "Al 1.91 0.74 0.38 0.05", "Al 0.33 -1.89 0.41 0.12", "N -1.28 0.78 2.53 0.02", "N -2.80 -0.10 -0.17 0.03", "N -1.27 2.69 -0.21 0.13", "N 1.92 -2.89 -0.13 0.00", "N 3.54 -0.13 -0.15 0.00"]}, "spin_on_all_atoms_by_element": {"HSE06": {"Al": 0.3, "Ge": 0.34, "N": 0.33, "O": 0.02}, "DD-PBE0": {"Al": 0.3, "Ge": 0.34, "N": 0.33, "O": 0.02}, "r²SCAN": {"Al": 0.3, "Ge": 0.33, "N": 0.34, "O": 0.02}, "PBEsol": {"Al": 0.32, "Ge": 0.31, "N": 0.34, "O": 0.03}, "PBEsol on the mesh": {"Al": 0.32, "Ge": 0.31, "N": 0.34, "O": 0.03}}, "isotopes": {"⁷³Ge": {"I": "9/2", "γ/2π_MHz/T": -1.49, "Q_barn": -0.19, "natural_abundance_percent": 7.73, "tests_on_radicals": {"with s-like spin": {"all_electron_a_in_HSE06_MHz": -209, "VASP's_error_percent": {"HSE06": -3, "r²SCAN": -4, "PBEsol": 0}}, "with pure p spin": {"all_electron_a_in_HSE06_MHz": -60.2, "VASP's_error_percent": {"HSE06": -12, "r²SCAN": -18, "PBEsol": 1}}, "VASP's_error_in_b_in_HSE06_percent": -1}}, "¹⁷O": {"I": "5/2", "γ/2π_MHz/T": -5.774, "Q_barn": -0.0256, "natural_abundance_percent": 0.038, "tests_on_radicals": {"with s-like spin": {"all_electron_a_in_HSE06_MHz": -275, "VASP's_error_percent": {"HSE06": 3, "r²SCAN": 15, "PBEsol": 6}}, "with pure p spin": {"all_electron_a_in_HSE06_MHz": -58.8, "VASP's_error_percent": {"HSE06": 5, "r²SCAN": 69, "PBEsol": 19}}, "VASP's_error_in_b_in_HSE06_percent": 2}}, "²⁷Al": {"I": "5/2", "γ/2π_MHz/T": 11.103, "Q_barn": 0.1466, "natural_abundance_percent": 100.0, "tests_on_radicals": {"with s-like spin": {"all_electron_a_in_HSE06_MHz": 640, "VASP's_error_percent": {"HSE06": -1, "r²SCAN": -5, "PBEsol": 0}}, "with pure p spin": {"all_electron_a_in_HSE06_MHz": -118, "VASP's_error_percent": {"HSE06": 4, "r²SCAN": 11, "PBEsol": -4}}, "VASP's_error_in_b_in_HSE06_percent": 0}}, "¹⁴N": {"I": "1", "γ/2π_MHz/T": 3.078, "Q_barn": 0.02044, "natural_abundance_percent": 99.632, "tests_on_radicals": {"with s-like spin": {"all_electron_a_in_HSE06_MHz": 127, "VASP's_error_percent": {"HSE06": 2, "r²SCAN": 13, "PBEsol": 5}}, "with pure p spin": {"all_electron_a_in_HSE06_MHz": 26.2, "VASP's_error_percent": {"HSE06": 6, "r²SCAN": 67, "PBEsol": 22}}, "VASP's_error_in_b_in_HSE06_percent": 3}}}, "about_the_shells": "No symmetry was imposed on the runs. The approximate point group has those of the crystal's operations that keep the nearby atoms within 0.07 Å (0.2 Å in a flexible network, if its bonds match), and the main spins and their couplings within 15%, in HSE06 or on a mesh if one was run. Spins and tensors are averaged over it, since the supercell and its k-point often have less symmetry than the defect. Where they split like nuclei by more than that, the group found is too low. A shell is the nuclei of one element that lie about as far from the defect's middle and whose principal values match within about 5% of the largest, by symmetry or by chance. Its values are their mean, and its place, neighbours and axis are those of one of them. Only the defect's own atoms, those with the most spin and the most strongly coupled are given, and none that lies nearly as close to the defect's image in the next cell. The values are for one frozen structure, whose spin can be gathered on fewer atoms than ESR finds. A real centre that hops or tunnels between like distortions shows their average, and one on another of the host's sites may differ.", "approximate_point_group": "C1", "shells": [{"nucleus": "⁷³Ge", "count": 1, "role": "the defect's own and the one with the most spin in HSE06", "place_Å": "-1.03 0.52 0.59", "neighbours": "2 N at 1.98 to 2.02 Å", "spin_on_each_atom": {"HSE06": 0.343, "DD-PBE0": 0.341, "r²SCAN": 0.332, "PBEsol": 0.314, "PBEsol on the mesh": 0.314}, "spin_in_its_sphere_in_HSE06": {"s": 0.003, "p": 0.169, "d": 0.015}, "isotropic_a_MHz": {"PBEsol": -2.0, "PBEsol on the mesh": -6.08}, "axial_b_MHz": {"HSE06": -19.6, "DD-PBE0": -19.6, "r²SCAN": -19.8, "PBEsol": -17.8, "PBEsol on the mesh": -17.8}, "principal_values_in_HSE06_MHz": [-30.7, 29.1, 27.1], "axis_of_b_in_HSE06": "0.27 0.93 -0.23", "quadrupole_coupling_eQVzz/h_MHz": {"HSE06": -47.1, "DD-PBE0": -46.9, "r²SCAN": -46.8, "PBEsol": -40.6, "PBEsol on the mesh": -40.7}, "η_in_HSE06": 0.32}, {"nucleus": "¹⁷O", "count": 1, "role": "the defect's own", "place_Å": "1.03 -0.52 -0.59", "from_the_nearest_atom_with_the_most_spin_Å": 2.59, "neighbours": "3 Al at 1.77 to 1.84 Å", "spin_on_each_atom": {"HSE06": 0.024, "DD-PBE0": 0.024, "r²SCAN": 0.023, "PBEsol": 0.025, "PBEsol on the mesh": 0.026}, "spin_in_its_sphere_in_HSE06": {"p": 0.012}, "isotropic_a_MHz": {"HSE06": 3.69, "DD-PBE0": 3.49, "r²SCAN": 1.83, "PBEsol": 2.19, "PBEsol on the mesh": 1.87}, "core's_part_of_a_in_HSE06_MHz": 2.37, "axial_b_MHz": {"HSE06": -3.66, "DD-PBE0": -3.66, "r²SCAN": -3.6, "PBEsol": -3.3, "PBEsol on the mesh": -3.59}, "principal_values_in_HSE06_MHz": [7.72, 6.97, -3.63], "axis_of_b_in_HSE06": "0.30 0.94 -0.19", "quadrupole_coupling_eQVzz/h_MHz": {"HSE06": 4.03, "DD-PBE0": 4.01, "r²SCAN": 3.88, "PBEsol": 3.59, "PBEsol on the mesh": 3.66}, "η_in_HSE06": 0.28}, {"nucleus": "²⁷Al", "count": 1, "place_Å": "0.33 -1.89 0.41", "from_the_nearest_atom_with_the_most_spin_Å": 2.77, "neighbours": "1 O at 1.84 Å and 3 N at 1.90 to 1.96 Å", "spin_on_each_atom": {"HSE06": 0.118, "DD-PBE0": 0.118, "r²SCAN": 0.121, "PBEsol": 0.111, "PBEsol on the mesh": 0.111}, "spin_in_its_sphere_in_HSE06": {"s": 0.007, "p": 0.022, "d": 0.012}, "isotropic_a_MHz": {"HSE06": 65.6, "DD-PBE0": 66.3, "r²SCAN": 72.7, "PBEsol": 68.5, "PBEsol on the mesh": 74.8}, "axial_b_MHz": {"HSE06": 10.5, "DD-PBE0": 10.6, "r²SCAN": 10.8, "PBEsol": 9.96, "PBEsol on the mesh": 9.81}, "principal_values_in_HSE06_MHz": [86.6, 55.3, 54.8], "axis_of_b_in_HSE06": "-0.63 0.76 0.16", "quadrupole_coupling_eQVzz/h_MHz": {"HSE06": -3.44, "DD-PBE0": -3.44, "r²SCAN": -3.33, "PBEsol": -3.41, "PBEsol on the mesh": -3.35}, "η_in_HSE06": 0.94}, {"nucleus": "¹⁴N", "count": 1, "place_Å": "-1.27 2.69 -0.21", "from_the_nearest_atom_with_the_most_spin_Å": 2.33, "neighbours": "3 Al at 1.82 to 1.84 Å", "spin_on_each_atom": {"HSE06": 0.131, "DD-PBE0": 0.131, "r²SCAN": 0.134, "PBEsol": 0.125, "PBEsol on the mesh": 0.123}, "spin_in_its_sphere_in_HSE06": {"s": 0.02, "p": 0.078}, "isotropic_a_MHz": {"HSE06": 60.5, "DD-PBE0": 60.3, "r²SCAN": 63.0, "PBEsol": 56.1, "PBEsol on the mesh": 55.7}, "core's_part_of_a_in_HSE06_MHz": -4.82, "axial_b_MHz": {"HSE06": 5.67, "DD-PBE0": 5.68, "r²SCAN": 5.87, "PBEsol": 5.21, "PBEsol on the mesh": 5.06}, "principal_values_in_HSE06_MHz": [71.8, 54.8, 54.8], "axis_of_b_in_HSE06": "-0.28 0.89 -0.36", "quadrupole_coupling_eQVzz/h_MHz": {"HSE06": 0.69, "DD-PBE0": 0.68, "r²SCAN": 0.75, "PBEsol": 0.75, "PBEsol on the mesh": 0.74}, "η_in_HSE06": 0.6}, {"nucleus": "¹⁴N", "count": 1, "place_Å": "-1.19 -2.86 -0.21", "from_the_nearest_atom_with_the_most_spin_Å": 3.47, "neighbours": "4 Al at 1.88 to 1.90 Å", "spin_on_each_atom": {"HSE06": 0.038, "DD-PBE0": 0.038, "r²SCAN": 0.04, "PBEsol": 0.037, "PBEsol on the mesh": 0.036}, "spin_in_its_sphere_in_HSE06": {"s": 0.006, "p": 0.017}, "isotropic_a_MHz": {"HSE06": 17.7, "DD-PBE0": 17.7, "r²SCAN": 19.8, "PBEsol": 16.9, "PBEsol on the mesh": 18.1}, "core's_part_of_a_in_HSE06_MHz": -1.05, "axial_b_MHz": {"HSE06": 1.46, "DD-PBE0": 1.47, "r²SCAN": 1.58, "PBEsol": 1.37, "PBEsol on the mesh": 1.31}, "principal_values_in_HSE06_MHz": [20.6, 16.3, 16.2], "axis_of_b_in_HSE06": "0.17 0.92 0.36", "quadrupole_coupling_eQVzz/h_MHz": {"HSE06": 0.16, "DD-PBE0": 0.16, "r²SCAN": 0.16, "PBEsol": 0.15, "PBEsol on the mesh": 0.14}, "η_in_HSE06": 0.2}, {"nucleus": "²⁷Al", "count": 1, "place_Å": "-1.23 2.59 2.94", "from_the_nearest_atom_with_the_most_spin_Å": 3.14, "neighbours": "4 N at 1.85 to 1.90 Å", "spin_on_each_atom": {"HSE06": 0.004, "DD-PBE0": 0.004, "r²SCAN": 0.004, "PBEsol": 0.004, "PBEsol on the mesh": 0.005}, "spin_in_its_sphere_in_HSE06": {"s": 0.002, "p": 0.002}, "isotropic_a_MHz": {"HSE06": 18.7, "DD-PBE0": 18.8, "r²SCAN": 18.9, "PBEsol": 19.4, "PBEsol on the mesh": 19.5}, "axial_b_MHz": {"HSE06": 0.85, "DD-PBE0": 0.86, "r²SCAN": 0.86, "PBEsol": 0.82, "PBEsol on the mesh": 0.83}, "principal_values_in_HSE06_MHz": [20.4, 18.0, 17.7], "axis_of_b_in_HSE06": "-0.09 0.96 0.25", "quadrupole_coupling_eQVzz/h_MHz": {"HSE06": 3.5, "DD-PBE0": 3.5, "r²SCAN": 3.39, "PBEsol": 3.35, "PBEsol on the mesh": 3.36}, "η_in_HSE06": 0.68}, {"nucleus": "²⁷Al", "count": 1, "place_Å": "1.92 -2.85 2.90", "from_the_nearest_atom_with_the_most_spin_Å": 5.04, "neighbours": "4 N at 1.87 to 1.90 Å", "spin_on_each_atom": {"HSE06": 0.006, "DD-PBE0": 0.006, "r²SCAN": 0.006, "PBEsol": 0.006, "PBEsol on the mesh": 0.008}, "spin_in_its_sphere_in_HSE06": {"s": 0.002, "p": 0.002, "d": 0.001}, "isotropic_a_MHz": {"HSE06": 16.7, "DD-PBE0": 16.8, "r²SCAN": 18.1, "PBEsol": 18.1, "PBEsol on the mesh": 20.2}, "axial_b_MHz": {"HSE06": 1.07, "DD-PBE0": 1.08, "r²SCAN": 1.13, "PBEsol": 1.03, "PBEsol on the mesh": 1.13}, "principal_values_in_HSE06_MHz": [18.8, 15.7, 15.6], "axis_of_b_in_HSE06": "0.90 -0.43 0.11", "quadrupole_coupling_eQVzz/h_MHz": {"HSE06": 2.67, "DD-PBE0": 2.67, "r²SCAN": 2.62, "PBEsol": 2.55, "PBEsol on the mesh": 2.54}, "η_in_HSE06": 0.61}, {"nucleus": "²⁷Al", "count": 1, "place_Å": "-1.19 -4.63 0.41", "from_the_nearest_atom_with_the_most_spin_Å": 5.15, "neighbours": "4 N at 1.88 to 1.90 Å", "spin_on_each_atom": {"HSE06": 0.007, "DD-PBE0": 0.007, "r²SCAN": 0.007, "PBEsol": 0.008, "PBEsol on the mesh": 0.007}, "spin_in_its_sphere_in_HSE06": {"s": 0.002, "p": 0.002, "d": 0.001}, "isotropic_a_MHz": {"HSE06": 15.8, "DD-PBE0": 16.0, "r²SCAN": 16.9, "PBEsol": 17.8, "PBEsol on the mesh": 18.2}, "axial_b_MHz": {"HSE06": 0.96, "DD-PBE0": 0.96, "r²SCAN": 1.05, "PBEsol": 1.02, "PBEsol on the mesh": 0.9}, "principal_values_in_HSE06_MHz": [17.8, 15.1, 14.7], "axis_of_b_in_HSE06": "-0.07 0.71 -0.70", "quadrupole_coupling_eQVzz/h_MHz": {"HSE06": 2.11, "DD-PBE0": 2.11, "r²SCAN": 2.07, "PBEsol": 2.01, "PBEsol on the mesh": 1.92}, "η_in_HSE06": 0.36}], "agreement_between_methods": {"about": "Each is against HSE06. The overlap is 1 − Σ|s − s′|/Σ(|s| + |s′|) over all atoms, and is 1 where their spins are the same. The counts and the mean are over the shells above that have a principal value of 5 MHz or more in HSE06, and the mean is of the changes' sizes, in the principal value whose axis lies nearest to that of HSE06's largest. DD-PBE0 has nearly HSE06's share of exact exchange in this host, so their agreement is little test.", "DD-PBE0": {"overlap_of_the_atoms'_spins": 1.0, "shells_with_the_same_sign_of_a": "8 of 8", "same_strongest_shell": true, "mean_change_in_the_largest_principal_value_percent": 2}, "r²SCAN": {"overlap_of_the_atoms'_spins": 0.98, "shells_with_the_same_sign_of_a": "8 of 8", "same_strongest_shell": true, "mean_change_in_the_largest_principal_value_percent": 11}, "PBEsol": {"overlap_of_the_atoms'_spins": 0.96, "shells_with_the_same_sign_of_a": "7 of 8", "same_strongest_shell": true, "mean_change_in_the_largest_principal_value_percent": 11}}, "host_crystal": {"space_group": "P6_3mc", "primitive_cell_Å": ["3.1071 0.0000 0.0000", "-1.5536 2.6908 0.0000", "0.0000 0.0000 4.9789"], "supercell_matrix": [[-4, 0, 0], [1, -2, 2], [2, 5, 0]], "nearest_image_Å": 12.4}, "run_times": ["a rough start in PBEsol or PBEsol+U, an HSE06 relaxation, and the couplings in HSE06 and then in the three other methods, and in PBEsol on a mesh, in VASP (160 atoms): 4,400 s on 16 vCPUs (AMD EPYC)."]}